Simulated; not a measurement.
{"reaction": "SiH3(NEt2) → SiH(NEt2) + H2", "what": "Reductive elimination of H–H from (diethylamino)silane, in the gas", "ligands": {"NEt2": "diethylamido"}, "about": "Each species is calculated as one uncharged molecule in vacuum, in its lowest form found, whatever its form in a real solid, liquid or vapour. Molecules are chosen to fill series, and some have never been made.", "series": ["Reductive elimination of H–H from SiH3Z, in the gas"], "method": {"program": "The DFT code, in Gaussian basis sets, with all electrons and scalar relativity (X2C).", "structures": "Shapes, conformers and spins were searched with the learned potential OrbMol-v2. The lowest few of each spin were then relaxed in PBE0-D3(BJ), which also gave the harmonic vibrations. That used x2c-TZVPPall on C and H, and the energies' basis on other atoms.", "energies": "Single points on those structures, each with a search for lower electronic states, in x2c-TZVPPall (quadruple zeta from K on) with added diffuse functions, and with no counterpoise correction. Open shells are unrestricted, and so is a singlet where that lowers it. Each species has the spin that is lowest in ωB97M-V, which is the main method. ωB97M(2) is a double hybrid.", "CCSD(T)": "On restricted Hartree–Fock orbitals, in x2c-TZVPPall, plus MP2's change on going to x2c-QZVPPall with added diffuse functions. Hf to Hg instead have cc-pwCVTZ-PP and cc-pwCVQZ-PP, with core potentials. The valence is correlated, with any shells just under it, and the rest is frozen. It isn't extrapolated to a complete basis.", "thermal_terms": "An ideal gas at 1 bar, of rigid rotors with PBE0-D3(BJ)'s unscaled harmonic vibrations. The entropy of modes under about 100 cm⁻¹ is damped by Grimme's formula. Only one conformer counts, so entropies and free energies of floppy molecules are rough. All the methods share these terms, and the spin–orbit shift.", "charges_and_bond_orders": "Intrinsic charges and spin populations come from the DFT code's own form of intrinsic atomic orbitals, and bond orders are Wiberg–Mayer indices in similar orbitals.", "spin_orbit_coupling": "Only degenerate radicals' first-order lowering is counted, from their PBE0 orbitals, or for a free atom from the DFT code's built-in PBE atom."}, "check_against_measurements": "On 16 measured enthalpies of reductive elimination (of H2, CH4, SiH4 or a halogen, mostly from groups 13 and 14), ωB97M-V is off by a mean of 11 kJ/mol (3.7%), and passes the marks that were set beforehand. Its changes between like molecules are 14% off, and 16 of the 16 clear ones have the right sign. The other methods' mean errors are PBE0-D3(BJ) 2.6% on 17, r²SCAN-D4 5.1% on 17, ωB97M(2) 2.3%, CCSD(T) 2.1% on 17. Cases that the two ωB97M functionals were probably fitted to don't count for those.", "check_of_the_search": "Of 139 random reactions that were searched again, with 2.5 times the effort and other random starts, 0 of 263 species and 2 of 32 saddles came out over 4 kJ/mol lower. The largest fall in a barrier was 41 kJ/mol (13%). The reaction enthalpies moved by a mean of 0.1 kJ/mol (0.04%). That leaves out 1 whose repeat hadn't ended.", "products_less_reactants": {"enthalpy_at_298_K_kJ_per_mol": {"ωB97M-V": 144.8, "PBE0-D3(BJ)": 155.2, "r²SCAN-D4": 155.2, "ωB97M(2)": 145.7, "CCSD(T)": 143.9}, "agreement": "The 5 values agree on its sign. They span 11 kJ/mol, or 8% of ωB97M-V's.", "its_parts_kJ_per_mol": {"ωB97M-V electronic energy": 156.6, "spin–orbit shift": 0.0, "PBE0-D3(BJ) zero-point energy": -17.9, "heating to 298 K": 6.1}, "PBE0-D3(BJ)_entropy_at_298_K_J_per_mol_K": 112, "ωB97M-V_Gibbs_energy_at_1_bar_kJ_per_mol": {"298 K": 111, "500 K": 87, "700 K": 62}, "D3(BJ)_dispersion's_part_of_PBE0's_value_kJ_per_mol": 2.0}, "barrier": {"path": "One step, in the reactant's spin, in which a hydrogen moves from the centre to the ligand, which leaves. No other mechanism was searched, and one may be faster.", "search": "It's the lowest found in 32 tries with the learned potential OrbMol-v2, refined in PBE0-D3(BJ). Only the potential's own saddle, which lies close by, was followed downhill to both sides.", "check_against_measurements": "A check on 9 measured activation energies (of β-hydride elimination from alkyls of B, Al and Ga, and of the decay of SiH4, Si2H6 and GeH4) missed its marks, as only 5 gave a saddle in PBE0. With ωB97M-V added for such saddles, 9 of the same cases give one, and ωB97M-V is off by a mean of 10 kJ/mol (6.3%), and most on Si2H6, whose saddle lies under its products. Its changes between like molecules are 83% off, and too few are clear for a verdict.", "from_the_separate_reactants_to_the_saddle_without_tunnelling": {"enthalpy_at_298_K_kJ_per_mol": {"ωB97M-V": 250.2, "PBE0-D3(BJ)": 238.2, "r²SCAN-D4": 233.5, "ωB97M(2)": 258.9, "CCSD(T)": 252.6}, "agreement": "The 5 values agree on its sign. They span 25 kJ/mol, or 10% of ωB97M-V's.", "its_parts_kJ_per_mol": {"ωB97M-V electronic energy": 261.2, "spin–orbit shift": 0.0, "PBE0-D3(BJ) zero-point energy": -10.6, "heating to 298 K": -0.3}, "PBE0-D3(BJ)_entropy_at_298_K_J_per_mol_K": -3, "ωB97M-V_Gibbs_energy_at_1_bar_kJ_per_mol": {"298 K": 251, "500 K": 251, "700 K": 251}, "D3(BJ)_dispersion's_part_of_PBE0's_value_kJ_per_mol": 0.1}, "saddle_in_PBE0-D3(BJ)": {"imaginary_wavenumber_cm⁻¹": 1222, "breaking": [{"bond": "Si–H", "length_Å": 1.524, "order": 0.69}, {"bond": "Si–H", "length_Å": 1.685, "order": 0.74}], "forming": [{"bond": "H–H", "length_Å": 1.163, "order": 0.22}], "moving_hydrogen's_intrinsic_charge_e": 0.03, "centre's_intrinsic_charge_e": 0.38, "atoms_Å": "Si 0.000 0.000 0.000; H 1.325 -1.024 -0.189; H 0.261 -1.494 -0.154; H 0.696 0.698 -1.109; C 2.540 0.150 2.527; C 1.638 1.201 1.903; N 0.330 0.689 1.530; C -0.655 0.641 2.597; C -1.247 1.997 2.940; H 2.711 -0.669 1.825; H 2.096 -0.267 3.433; H 3.509 0.577 2.793; H 1.511 2.040 2.595; H 2.119 1.612 1.012; H -1.458 -0.036 2.295; H -0.209 0.193 3.494; H -1.963 1.908 3.761; H -0.477 2.707 3.250; H -1.764 2.418 2.076"}}, "rates": {"method": "Transition-state theory for this one path, with no tunnelling or recrossing. It's capped where the step or its reverse would outrun the collisions of hard spheres 5 Å across. It's the forward rate alone, in the high-pressure limit, so a small molecule at a reactor's pressure can be far slower, and a surface far faster. The rates aren't checked against measurements, and an error of 10 kJ/mol changes one 8-fold at 300 °C. The methods share their entropies, whose error can be tenfold too, and isn't in the spread.", "200 °C": {"log10_of_the_rate_per_s": {"ωB97M-V": -14.7, "PBE0-D3(BJ)": -13.4, "r²SCAN-D4": -12.9, "ωB97M(2)": -15.7, "CCSD(T)": -15.0}, "spread_across_methods_in_powers_of_ten": 2.8, "in_ωB97M-V": {"set_by": "the saddle", "ΔH_kJ_per_mol": 250, "log10_of_the_prefactor_of_exp(−ΔH/RT)_per_s": 12.9}}, "300 °C": {"log10_of_the_rate_per_s": {"ωB97M-V": -9.8, "PBE0-D3(BJ)": -8.7, "r²SCAN-D4": -8.3, "ωB97M(2)": -10.6, "CCSD(T)": -10.0}, "spread_across_methods_in_powers_of_ten": 2.3, "in_ωB97M-V": {"set_by": "the saddle", "ΔH_kJ_per_mol": 250, "log10_of_the_prefactor_of_exp(−ΔH/RT)_per_s": 13.0}}, "400 °C": {"log10_of_the_rate_per_s": {"ωB97M-V": -6.3, "PBE0-D3(BJ)": -5.4, "r²SCAN-D4": -5.0, "ωB97M(2)": -7.0, "CCSD(T)": -6.5}, "spread_across_methods_in_powers_of_ten": 2.0, "in_ωB97M-V": {"set_by": "the saddle", "ΔH_kJ_per_mol": 250, "log10_of_the_prefactor_of_exp(−ΔH/RT)_per_s": 13.0}}}, "species": [{"species": "SiH3(NEt2)", "name": "(diethylamino)silane", "formula": "C4H13NSi", "spin": "singlet", "starts_relaxed": {"by the learned potential": 32, "by DFT, until clearly higher": 3}, "in_PBE0-D3(BJ)": {"bonds_to_the_centre": [{"ligand": "H", "count": 2, "distances_Å": {"Si–H": 1.486}, "bond_order": 0.94, "relaxed_force_constant_N_per_m": 279, "ligand's_intrinsic_charge_e": -0.14}, {"ligand": "H", "count": 1, "distances_Å": {"Si–H": 1.497}, "bond_order": 0.89, "relaxed_force_constant_N_per_m": 264, "ligand's_intrinsic_charge_e": -0.17}, {"ligand": "NEt2", "count": 1, "distances_Å": {"Si–N": 1.716}, "bond_order": 0.9, "relaxed_force_constant_N_per_m": 422, "ligand's_intrinsic_charge_e": -0.33}], "angles_degrees": {"H–Si–H": [107, 111], "H–Si–N": [108, 116]}, "centre's_charge_e": {"intrinsic": 0.78, "Bader": 2.83}, "dipole_moment_D": 1.19, "highest_filled_level_eV": -6.34, "orbital_gap_eV": 6.12, "zero_point_energy_kJ_per_mol": 431.2, "entropy_at_298_K_J_per_mol_K": 389, "strongest_harmonic_infrared_bands_[cm⁻¹,km/mol]": [[972, 349], [1232, 136], [2149, 175], [2213, 217], [3125, 86]], "atoms_Å": "Si 0.000 0.000 0.000; H 1.128 -0.502 -0.828; H -1.266 -0.701 -0.338; H -0.195 1.442 -0.351; C 2.005 1.199 2.777; C 1.722 -0.152 2.136; N 0.367 -0.321 1.645; C -0.693 -0.312 2.636; C -0.598 -1.451 3.636; H 1.388 1.362 3.662; H 1.808 2.013 2.076; H 3.050 1.262 3.088; H 2.402 -0.301 1.293; H 1.956 -0.949 2.850; H -0.728 0.644 3.178; H -1.646 -0.389 2.105; H -1.461 -1.437 4.306; H -0.575 -2.414 3.122; H 0.296 -1.376 4.257"}}, {"species": "SiH(NEt2)", "name": "(diethylamido)hydridosilicon", "formula": "C4H11NSi", "spin": "singlet", "spins_tried": ["singlet", "triplet"], "starts_relaxed": {"by the learned potential": 38, "by DFT, until clearly higher": 6}, "in_PBE0-D3(BJ)": {"bonds_to_the_centre": [{"ligand": "H", "count": 1, "distances_Å": {"Si–H": 1.534}, "bond_order": 0.95, "relaxed_force_constant_N_per_m": 223, "ligand's_intrinsic_charge_e": -0.15}, {"ligand": "NEt2", "count": 1, "distances_Å": {"Si–N": 1.711}, "bond_order": 1.25, "relaxed_force_constant_N_per_m": 443, "ligand's_intrinsic_charge_e": -0.17}], "angles_degrees": {"H–Si–N": [95]}, "centre's_charge_e": {"intrinsic": 0.33, "Bader": 1.39}, "dipole_moment_D": 2.41, "highest_filled_level_eV": -6.16, "orbital_gap_eV": 4.68, "zero_point_energy_kJ_per_mol": 387.0, "entropy_at_298_K_J_per_mol_K": 370, "strongest_harmonic_infrared_bands_[cm⁻¹,km/mol]": [[856, 45], [1069, 55], [1208, 58], [1977, 308], [3129, 69]], "atoms_Å": "Si 0.000 0.000 0.000; H 1.532 -0.016 -0.070; C -1.893 -3.167 -0.257; C -1.462 -2.163 0.798; N -0.133 -1.609 0.565; C 0.961 -2.516 0.890; C 1.270 -2.557 2.377; H -1.215 -4.021 -0.311; H -1.921 -2.694 -1.240; H -2.889 -3.551 -0.031; H -1.497 -2.624 1.791; H -2.172 -1.332 0.815; H 0.716 -3.522 0.534; H 1.844 -2.190 0.342; H 0.401 -2.860 2.964; H 1.588 -1.573 2.724; H 2.072 -3.269 2.580"}}, {"species": "H2", "name": "hydrogen", "formula": "H2", "smiles": "[H][H]", "spin": "singlet"}], "run_times": ["search over shapes, conformers and spins, with the learned potential OrbMol-v2, 3 runs (2 to 19 atoms): 10 to 47 s each on 4 vCPUs (AMD EPYC).", "PBE0-D3(BJ) relaxations and vibrations, in the DFT code, 2 runs (17 to 19 atoms): 48 to 54 s each on 8 vCPUs (AMD EPYC).", "single points in four functionals, with PBE0's charges and bond orders, in the DFT code, 3 runs (17 to 19 atoms): 47 to 92 s each on 8 vCPUs (AMD EPYC).", "PBE0-D3(BJ) relaxations and vibrations, in the DFT code (2 atoms): 3 s on 4 vCPUs (AMD EPYC).", "single points in four functionals, with PBE0's charges and bond orders, in the DFT code (2 atoms): 10 s on 4 vCPUs (AMD EPYC).", "CCSD(T) in a triple-zeta basis, and MP2 in a quadruple-zeta one, in the DFT code, 3 runs (17 to 19 atoms): 55 to 172 s each on 16 vCPUs (AMD EPYC).", "CCSD(T) in a triple-zeta basis, and MP2 in a quadruple-zeta one, in the DFT code (2 atoms): 3 s on 4 vCPUs (AMD EPYC).", "search for the saddle point, with the learned potential OrbMol-v2 (19 atoms): 251 s on 4 vCPUs (AMD EPYC).", "PBE0-D3(BJ) saddle search and vibrations, in the DFT code (19 atoms): 71 s on 8 vCPUs (AMD EPYC)."]}